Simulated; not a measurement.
{"series": "Ions by the loss of NH3 from BFₙ(NH3), in the gas", "what_changes": "the number of F ligands, n", "about": "These values are gathered from the members' own records, and the series may have further members that aren't given here. A pair of members is compared in the methods that have both. The methods disagree on it if two put it in opposite orders, each by more than any stated margin, and it's otherwise too close to tell if one is within that margin. Signs are counted likewise. A percentage is null where the mean size is within the margin. Agreement between methods doesn't show that they're right.", "quantities": [{"quantity": "the threshold at 0 K of dissociative ionisation, in eV", "methods_and_checks": ["A threshold is the least energy that an electron has to bring for the parts at rest, with no barrier or resonance calculated, and a negative one means that the step gives out energy. Single points in PySCF, in a triple-zeta basis with diffuse functions (quadruple zeta for CCSD(T)), on ωB97X-D3(BJ) structures, with a shared spin–orbit shift and, unless the value is vertical, zero-point energy. A member may never have been made. Each ion has the lowest form that any start reached. Other isomers weren't searched for, and may lie lower. The check that follows covers only the members that are marked as within it. On 16 measured thresholds of dissociative ionisation (of halomethanes, three hydrides and three carbonyls), ωB97M-V is off by a mean of 0.25 eV (2.1%), which passes the limit of 3% that was set beforehand, as do its trends."], "members": [{"member": "e⁻ + B(NH3) → B⁺ + NH3 + 2 e⁻", "ωB97M-V": 8.79, "PBE0-D3(BJ)": 9.39, "r²SCAN-D4": 9.5, "B2GP-PLYP-D3(BJ)": 8.98, "CCSD(T)": 8.71}, {"member": "e⁻ + BF(NH3) → BF⁺ + NH3 + 2 e⁻", "note": "BF(NH3) has its NH3 only loosely held, 2.8 Å from B at the nearest, with no true bond.", "ωB97M-V": 11.13, "PBE0-D3(BJ)": 10.92, "r²SCAN-D4": 10.77, "B2GP-PLYP-D3(BJ)": 10.92, "CCSD(T)": 11.14}, {"member": "e⁻ + BF3(NH3) → BF3⁺ + NH3 + 2 e⁻", "note": "ωB97M-V is 0.40 eV from CCSD(T) for this value, so the main value is unsure.", "ωB97M-V": 16.05, "PBE0-D3(BJ)": 15.94, "r²SCAN-D4": 15.67, "B2GP-PLYP-D3(BJ)": 16.27, "CCSD(T)": 16.45}], "agreement": {"margin": 0.05, "all methods": {"on_each_member's_sign": {"agree": 3, "disagree": 0}, "on_each_pair's_order": {"agree": 3, "disagree": 0}}, "PBE0-D3(BJ) against ωB97M-V": {"on_each_member's_sign": {"agree": 3, "disagree": 0}, "on_each_pair's_order": {"agree": 3, "disagree": 0}, "mean_difference": 0.0933, "mean_absolute_difference_as_percent_of_the_mean_size": 2.6, "mean_absolute_difference_in_changes_between_members_as_percent_of_their_mean_size": 11.2}, "r²SCAN-D4 against ωB97M-V": {"on_each_member's_sign": {"agree": 3, "disagree": 0}, "on_each_pair's_order": {"agree": 3, "disagree": 0}, "mean_difference": -0.01, "mean_absolute_difference_as_percent_of_the_mean_size": 4.0, "mean_absolute_difference_in_changes_between_members_as_percent_of_their_mean_size": 15.0}, "B2GP-PLYP-D3(BJ) against ωB97M-V": {"on_each_member's_sign": {"agree": 3, "disagree": 0}, "on_each_pair's_order": {"agree": 3, "disagree": 0}, "mean_difference": 0.0667, "mean_absolute_difference_as_percent_of_the_mean_size": 1.7, "mean_absolute_difference_in_changes_between_members_as_percent_of_their_mean_size": 5.9}, "CCSD(T) against ωB97M-V": {"on_each_member's_sign": {"agree": 3, "disagree": 0}, "on_each_pair's_order": {"agree": 3, "disagree": 0}, "mean_difference": 0.11, "mean_absolute_difference_as_percent_of_the_mean_size": 1.4, "mean_absolute_difference_in_changes_between_members_as_percent_of_their_mean_size": 6.6}}}, {"quantity": "the threshold at 0 K of dissociative attachment, with the electron on what remains, in eV", "methods_and_checks": ["A threshold is the least energy that an electron has to bring for the parts at rest, with no barrier or resonance calculated, and a negative one means that the step gives out energy. Single points in PySCF, in a triple-zeta basis with diffuse functions (quadruple zeta for CCSD(T)), on ωB97X-D3(BJ) structures, with a shared spin–orbit shift and, unless the value is vertical, zero-point energy. A member may never have been made. Each ion has the lowest form that any start reached. Other isomers weren't searched for, and may lie lower. Thresholds of attachment aren't checked against measurements."], "members": [{"member": "e⁻ + B(NH3) → B⁻ + NH3", "ωB97M-V": 0.22, "PBE0-D3(BJ)": 0.28, "r²SCAN-D4": 0.17, "B2GP-PLYP-D3(BJ)": 0.29, "CCSD(T)": 0.23}, {"member": "e⁻ + BF3(NH3) → BF3⁻ + NH3", "ωB97M-V": 1.41, "PBE0-D3(BJ)": 1.32, "r²SCAN-D4": 1.25, "B2GP-PLYP-D3(BJ)": 1.41, "CCSD(T)": 1.46}], "agreement": {"margin": 0.05, "all methods": {"on_each_member's_sign": {"agree": 2, "disagree": 0}, "on_each_pair's_order": {"agree": 1, "disagree": 0}}, "PBE0-D3(BJ) against ωB97M-V": {"on_each_member's_sign": {"agree": 2, "disagree": 0}, "on_each_pair's_order": {"agree": 1, "disagree": 0}, "mean_difference": -0.015, "mean_absolute_difference_as_percent_of_the_mean_size": 9.2, "mean_absolute_difference_in_changes_between_members_as_percent_of_their_mean_size": 12.6}, "r²SCAN-D4 against ωB97M-V": {"on_each_member's_sign": {"agree": 2, "disagree": 0}, "on_each_pair's_order": {"agree": 1, "disagree": 0}, "mean_difference": -0.105, "mean_absolute_difference_as_percent_of_the_mean_size": 12.9, "mean_absolute_difference_in_changes_between_members_as_percent_of_their_mean_size": 9.2}, "B2GP-PLYP-D3(BJ) against ωB97M-V": {"on_each_member's_sign": {"agree": 2, "disagree": 0}, "on_each_pair's_order": {"agree": 1, "disagree": 0}, "mean_difference": 0.035, "mean_absolute_difference_as_percent_of_the_mean_size": 4.3, "mean_absolute_difference_in_changes_between_members_as_percent_of_their_mean_size": 5.9}, "CCSD(T) against ωB97M-V": {"on_each_member's_sign": {"agree": 2, "disagree": 0}, "on_each_pair's_order": {"agree": 1, "disagree": 0}, "mean_difference": 0.03, "mean_absolute_difference_as_percent_of_the_mean_size": 3.7, "mean_absolute_difference_in_changes_between_members_as_percent_of_their_mean_size": 3.4}}}]}